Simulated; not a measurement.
{"title": "Selective deposition: binding and first reactions of TiBr₄ [titanium tetrabromide] on Si(100)-(2×1), with one H on each dimer atom", "notation": "A star marks what is bound to the surface.", "series": [{"series": "Selective deposition: TiBr₄ [titanium tetrabromide] on each surface", "what_changes": "the surface"}, {"series": "Selective deposition: each precursor on Si(100)-(2×1), with one H on each dimer atom", "what_changes": "the precursor"}], "method": {"slab": "The slab was cut from the bulk crystal, with 7 atomic layers and an H-capped back. The lowest 2 layers and their H are held. For this record DFT relaxed all but the 32 held atoms of the slab's 80 (Si₅₆H₂₄), in a periodic cell of 10.87 by 10.87 Å at 90° (1.18 nm²) that is 30 Å high.", "dft": "Plane-wave PAW DFT, with a cutoff of 510 eV (around which the plane waves fade out), a 2×2 mesh of k-points shifted from Γ by 0.5 and 0.5 of a step, Gaussian smearing of 0.01 eV and a dipole correction. Each gas is one molecule in a box, at the same cutoff. Structures were converged on r²SCAN+rVV10's own forces, to 0.03 eV/Å unless a doubt says otherwise, by our optimiser, in which a learned potential only chooses the next point. Each energy is then a single point with a search for lower electronic states, magnetic ones included. The values in HSE06-D3(BJ), optB88-vdW and rev-vdW-DF2 are such single points on r²SCAN+rVV10's structures, and not those methods' own minima or saddles. ωB97M-V was run only where r²SCAN+rVV10 gives the slab a gap of over 1.2 eV in all the states concerned.", "search_for_poses": "Poses of the whole molecule were proposed by the learned potential PET-MAD-S 1.6.0 and another learned potential, from 208 starts and by brief heating. DFT relaxed 6 of the lowest. The bound state is the lowest that stayed whole, of those and of the reactions' own starts, and a lower one may exist.", "search_for_reactions": "The sorts of reaction were chosen by rule, from the molecule's groups and the face's sites. Each was searched with the potential PET-MAD (PET-MAD-S 1.6, learned from r²SCAN without spin), with D3(BJ) added, from many docked starts at a few sites of each kind and from the lowest poses, by climbing from half-made bonds and by driving them. A second search with a learned potential proposed further paths. DFT followed the likeliest paths of the likeliest sorts, going by their tops and by how firmly their products are held. A product is its own path's, and a lower one may lie at another site. A saddle has a negative curvature in DFT, and was followed down on both sides. No barrier was searched for between the gas, the bound state and a path's own start. A lower path, or another reaction altogether, may exist.", "warnings": "The optimiser's points go through the program's interface for dynamics, which can warn of a trajectory's energy whenever the search jumps to an unrelated structure. A real change of electronic state at a given structure shows against its single point, and is then listed as a doubt.", "states": "All of these are r²SCAN+rVV10's, unless a key names another method. An atom's number is its place in the cell, and a bonded neighbour is any atom within about 1.3 times the sum of the covalent radii, which at a saddle can be a mere contact. Energies count from the surface before the step, with any arriving gas far away. An imaginary wavenumber is from DFT's curvature along a direction that the optimiser's model gave, so its size is a lower limit. Bader's charges are left out where their basins were doubtful, and on a slab with covalent bonds between like atoms, where their signs can mislead. Löwdin's are on another scale, and are too positive by the electrons that their orbitals miss, as their mean shows. A slab's gap and edges are those of the whole thin slab at its k-points, surface states and underside included, so they aren't the material's own. Those points omit Γ, so they can overstate even the slab's gap, and serve only to compare states. Where a molecule has no bound empty level, its LUMO is a state of its box. The dipole is the whole cell's, and is positive where its positive end is on top. Lists of vibrations hold the other atoms still, and so can give a smaller imaginary one. Positions are those of the molecule and the atoms that hold it, with the vacuum along +z."}, "known_errors": ["This method's transition states missed our check against measurements: r²SCAN+rVV10 put 18 of 19, mostly of small molecules on silicon and metals, lower against the gas than experiments do, and was off by 0.38 eV on average (76% of their mean size, or 3.7 decades in a rate at 250 °C), and rev-vdW-DF2 by 0.30 eV (59%). A second check judged r²SCAN+rVV10's mean errors by pass marks that we fixed beforehand. Its measurements are mostly of small molecules, and its desorptions mostly of weakly bound ones, near 200 K. The 55 free-energy barriers to desorption from metals were 22% off, mostly too high, which passes, but is no better than guessing one value for all (rev-vdW-DF2 was 30% off, mostly too low, and misses). Without Au and Ag r²SCAN+rVV10's error is 32%, which would miss. The 31 on bare oxides and graphite were 18% off, which passes (rev-vdW-DF2 was 29% off, and misses). The 20 prefactors of desorption were 1.5 decades off, mostly too high, which only just passes, but is no better than guessing one value for all. The 16 free-energy barriers to a first reaction on metals were 26% off, mostly too low, which misses (rev-vdW-DF2 was 26% off, mostly too low, and misses). The 14 free-energy barriers to a layer's decomposition on metals were 51% off, mostly too high, which misses, and is no better than guessing one value for all (rev-vdW-DF2 was 50% off, and misses). The worst was four times too high, in a perfect layer that left its fragments no free site, and 3 more layers gave no value. The 10 chances that a precursor reacts at a collision were 4.2 decades off, too high in 8, which misses, and is no better than guessing one value for all (rev-vdW-DF2 was 4.0 decades off, too high in 8, and misses). About half of those references are our estimates from the dose that saturates a face, whereas the calculation is for its best site. The 12 chances that H₂ or CH₄ reacts at a collision with a metal were 1.6 decades off, too high in 12, which passes (rev-vdW-DF2 was 1.0 decades off, too high in 10, and passes). The 43 full layers' densities were 27% off, which misses. On metals the outcome was right for 42 of 43 molecules that react on heating, and 18 of 27 that leave whole, which misses. Another 5 of its slowest cases hadn't ended. No rate was checked for a precursor of Mo, Ru or Hf, on a native oxide, or for any precursor on a layer.", "In r²SCAN+rVV10, 39 bound states moved by 0.02 eV on average (1% of the binding), and by 0.2 eV at most. The tops of 34 fastest reactions moved by 0.11 eV (11% of the barrier): four were lower by 0.1 to 0.5 eV, and three were higher, the worst by 0.8 and 1.2 eV. Once a slower reaction's top fell by 0.5 eV, which made it the fastest. Both searches share their potentials and their rules for sites, so they can miss the same path.", "Outside the rates, energies are electronic ones, extrapolated to no smearing, with no zero-point, thermal or entropy terms and no spin–orbit coupling. They hold for this slab and coverage, and the slab's size wasn't varied for this case.", "The face is one ideal slab, without steps, defects or impurities other than any that its description names, and it carries one such molecule in each cell.", "These are calculated steps on ideal slabs, and no forecast of whether or where a film grows, even where the methods agree. A rule that we built on such steps called 22 of 50 published cases of selective deposition rightly (44%), where always saying “no selectivity” gets 25.", "Our H-terminated Si(100) is taken to keep all its H, but a dimer's loss of H₂ costs only 2.2 eV on average in r²SCAN+rVV10. So a hot face has some bare dimers, whose reactions are left out, and can outweigh those that are given."], "doubts": ["This is the flat monohydride, whereas a wafer that was last cleaned in HF is rougher and richer in H."], "binding": {"value": {"quantity": "adsorption energy, which is negative where it binds. With its sign turned it's the barrier to desorption, if none lies in the way of adsorption", "eV": {"r²SCAN+rVV10": -0.38, "HSE06-D3(BJ)": -0.65, "optB88-vdW": -0.53, "rev-vdW-DF2": -0.38}, "agreement": "The slab's 4 methods with dispersion agree on the sign, and span 0.27 eV, or 71% of r²SCAN+rVV10's value."}, "relaxed_poses_above_the_lowest_in_r²SCAN+rVV10_eV": "0.00, 0.00, 0.00, 0.01, 0.01, 0.01. These are the relaxations' own energies, before any search for a lower magnetic state.", "held_by": "no bond or hydrogen bond, going by distances", "shortest_distances_Å": {"its Ti to the face's H": 2.98}, "states": {"the surface alone": {"bonded_neighbours_Å": {"H76": "Si52 1.49"}, "loewdin_charges_e": {"H76": -0.04, "mean of all atoms": 0.04}, "gap_eV": {"r²SCAN+rVV10": 1.69, "HSE06-D3(BJ)": 2.12}, "band_edges_from_the_vacuum_eV": {"r²SCAN+rVV10": {"highest_filled": -5.24, "lowest_empty": -3.56}, "HSE06-D3(BJ)": {"highest_filled": -5.49, "lowest_empty": -3.37}}, "dipole_e_Å": 0.04}, "the free molecule": {"bonded_neighbours_Å": {"Ti81": "Br83 2.32, Br84 2.32, Br85 2.32, Br82 2.32", "Br82": "Ti81 2.32"}, "loewdin_charges_e": {"Ti81": 1.0, "Br82": -0.21, "mean of all atoms": 0.03}, "homo_lumo_gap_eV": {"r²SCAN+rVV10": 3.4, "HSE06-D3(BJ)": 4.3}}, "the bound molecule": {"bonded_neighbours_Å": {"H76": "Si52 1.49", "Ti81": "Br84 2.32, Br82 2.32, Br83 2.33, Br85 2.33", "Br82": "Ti81 2.32"}, "loewdin_charges_e": {"H76": -0.08, "Ti81": 0.99, "Br82": -0.21, "mean of all atoms": 0.04}, "gap_eV": {"r²SCAN+rVV10": 0.8, "HSE06-D3(BJ)": 1.45}, "dipole_e_Å": 0.02}}, "vibrations": {"method": "r²SCAN+rVV10, harmonic, with imaginary wavenumbers written as negative", "moving_atoms": "Br4Ti", "zero_point_energy_less_the_reactants_eV": 0.01, "wavenumbers_per_cm": [393, 388, 386, 230, 91, 88, 84, 73, 72, 33, 32, 24, 17, 11, 9]}, "positions_Å": "Si52 4.91 3.24 14.93; H76 5.26 2.89 16.33; Ti81 6.42 1.73 18.82; Br82 4.83 3.32 19.41; Br83 8.15 2.71 17.60; Br84 7.32 0.83 20.75; Br85 5.45 0.00 17.60"}, "reactions": [{"sort": "a swap of its Br for the hydrogen of the face's Si–H", "equation": "Si–H* + TiBr₄ → Si–Br* + TiHBr₃", "reacting_bonds": {"where_the_path's_search_began": "at a SiH bonded to three Si", "bonds_to_form": ["Si55–Br82", "Ti81–H79"], "bonds_to_break": ["Si55–H79"], "bonds_free_to_break_or_stay": ["Ti81–Br82"]}, "outcome": "One saddle was found on the path.", "clusters": "A value “on a cluster” is the slab's in HSE06-D3(BJ), plus the named method's less HSE06-D3(BJ)'s on H10Br4Si4Ti, which is cut from each structure around the reacting atoms, with H on its 8 cut bonds. A gas is its own cluster. Those runs are the DFT code's, all-electron and scalar-relativistic, with the functionals in x2c-TZVPPall with added diffuse functions, and with no counterpoise correction. Whatever the cluster leaves out, such as most of a molecule's binding by dispersion, stays the hybrid's. As a test of the cut, the change from r²SCAN+rVV10 to HSE06-D3(BJ) in the barrier differs by 0.05 eV between cluster and slab, or 5% of that value.", "values": [{"quantity": "barrier, from the bound molecule to the highest saddle", "eV": {"r²SCAN+rVV10": 1.06, "HSE06-D3(BJ)": 0.94, "optB88-vdW": 1.07, "rev-vdW-DF2": 1.03}, "agreement": "The slab's 4 methods with dispersion span 0.13 eV, or 12% of r²SCAN+rVV10's value."}, {"quantity": "energy of the highest saddle, from the reactants apart", "eV": {"r²SCAN+rVV10": 0.67, "HSE06-D3(BJ)": 0.29, "optB88-vdW": 0.54, "rev-vdW-DF2": 0.65, "ωB97M-V on a cluster": 0.4}, "agreement": "The slab's 4 methods with dispersion agree on the sign, and span 0.38 eV, or 57% of r²SCAN+rVV10's value."}, {"quantity": "reaction energy with all the products on the surface, from the reactants apart", "eV": {"r²SCAN+rVV10": 0.56, "HSE06-D3(BJ)": 0.16, "optB88-vdW": 0.43, "rev-vdW-DF2": 0.56, "ωB97M-V on a cluster": 0.12}, "agreement": "The slab's 4 methods with dispersion agree on the sign, and span 0.40 eV, or 71% of r²SCAN+rVV10's value."}, {"quantity": "reaction energy with the by-product in the gas, from the reactants apart", "eV": {"r²SCAN+rVV10": 1.01, "HSE06-D3(BJ)": 0.81, "optB88-vdW": 0.95, "rev-vdW-DF2": 0.96, "ωB97M-V on a cluster": 0.66}, "agreement": "The slab's 4 methods with dispersion agree on the sign, and span 0.20 eV, or 20% of r²SCAN+rVV10's value."}, {"quantity": "desorption energy of the by-product, which includes the surface's relaxation afterwards, with no barrier searched for", "eV": {"r²SCAN+rVV10": 0.45, "HSE06-D3(BJ)": 0.65, "optB88-vdW": 0.52, "rev-vdW-DF2": 0.4, "ωB97M-V on a cluster": 0.54}, "agreement": "The slab's 4 methods with dispersion agree on the sign, and span 0.25 eV, or 56% of r²SCAN+rVV10's value."}], "states": [{"state": "the path's start", "is": "a minimum", "energy_eV": -0.38, "lengths_Å": {"Si55–Br82": 4.27, "Ti81–H79": 2.98, "Si55–H79": 1.49, "Ti81–Br82": 2.33}, "bonded_neighbours_Å": {"Si55": "H79 1.49, Si47 2.35, Si42 2.35, Si54 2.41", "H79": "Si55 1.49", "Ti81": "Br83 2.32, Br82 2.33, Br85 2.33, Br84 2.33", "Br82": "Ti81 2.33"}, "loewdin_charges_e": {"Si55": 0.16, "H79": -0.08, "Ti81": 1.0, "Br82": -0.21, "mean of all atoms": 0.04}, "gap_eV": {"r²SCAN+rVV10": 0.78, "HSE06-D3(BJ)": 1.43}, "dipole_e_Å": 0.03}, {"state": "the saddle", "is": "a saddle", "energy_eV": 0.67, "lengths_Å": {"Si55–Br82": 2.39, "Ti81–H79": 1.75, "Si55–H79": 2.03, "Ti81–Br82": 2.67}, "angles_deg": {"H79–Si55–Br82": 72, "Ti81–Br82–Si55": 81, "Si55–H79–Ti81": 122, "Br82–Ti81–H79": 70}, "imaginary_wavenumber_per_cm": 52, "bonded_neighbours_Å": {"Si55": "Si47 2.35, Si42 2.38, Si54 2.44, Br82 2.39", "H79": "Ti81 1.75", "Ti81": "H79 1.75, Br83 2.35, Br85 2.35, Br84 2.35, Br82 2.67", "Br82": "Si55 2.39, Ti81 2.67"}, "loewdin_charges_e": {"Si55": 0.26, "H79": -0.21, "Ti81": 0.98, "Br82": -0.14, "mean of all atoms": 0.04}, "gap_eV": {"r²SCAN+rVV10": 1.29, "HSE06-D3(BJ)": 1.97}, "dipole_e_Å": -0.35}, {"state": "the path's end", "is": "a minimum", "energy_eV": 0.56, "lengths_Å": {"Si55–Br82": 2.31, "Ti81–H79": 1.7, "Si55–H79": 2.87, "Ti81–Br82": 2.81}, "bonded_neighbours_Å": {"Si55": "Br82 2.31, Si42 2.34, Si47 2.35, Si54 2.42", "H79": "Ti81 1.70", "Ti81": "H79 1.70, Br85 2.34, Br83 2.34, Br84 2.37, Br82 2.81", "Br82": "Si55 2.31, Ti81 2.81"}, "loewdin_charges_e": {"Si55": 0.27, "H79": -0.25, "Ti81": 0.99, "Br82": -0.12, "mean of all atoms": 0.04}, "gap_eV": {"r²SCAN+rVV10": 1.56, "HSE06-D3(BJ)": 2.08}, "dipole_e_Å": -0.45}, {"state": "the surface after the step", "is": "a minimum", "lengths_Å": {"Si55–Br82": 2.25}, "bonded_neighbours_Å": {"Si55": "Br82 2.25, Si42 2.35, Si47 2.35, Si54 2.41", "Br82": "Si55 2.25"}, "loewdin_charges_e": {"Si55": 0.29, "Br82": -0.2, "mean of all atoms": 0.04}, "gap_eV": {"r²SCAN+rVV10": 1.67, "HSE06-D3(BJ)": 2.1}, "band_edges_from_the_vacuum_eV": {"r²SCAN+rVV10": {"highest_filled": -5.45, "lowest_empty": -3.78}, "HSE06-D3(BJ)": {"highest_filled": -5.7, "lowest_empty": -3.6}}, "dipole_e_Å": -0.1}, {"state": "the leaving gas", "is": "a molecule of TiHBr₃", "lengths_Å": {"Ti81–H79": 1.67}, "bonded_neighbours_Å": {"H79": "Ti81 1.67", "Ti81": "H79 1.67, Br85 2.32, Br84 2.32, Br83 2.32"}, "loewdin_charges_e": {"H79": -0.2, "Ti81": 1.02, "mean of all atoms": 0.03}, "homo_lumo_gap_eV": {"r²SCAN+rVV10": 3.6, "HSE06-D3(BJ)": 4.6}}], "vibrations_at_its_top": {"method": "r²SCAN+rVV10, harmonic, with imaginary wavenumbers written as negative", "moving_atoms": "HBr4SiTi", "zero_point_energy_less_the_reactants_eV": -0.03, "wavenumbers_per_cm": [1481, 869, 608, 373, 367, 354, 323, 285, 279, 151, 120, 106, 89, 87, 77, 48, 38, 29, 22, 11, -40]}, "positions_Å": {"the saddle": "Si42 6.89 9.43 13.69; Si47 9.61 12.19 13.72; Si54 10.36 8.62 14.95; Si55 8.69 10.40 14.92; H79 9.87 10.94 16.48; Ti81 9.38 10.67 18.14; Br82 7.27 11.29 16.63; Br83 8.85 12.45 19.58; Br84 8.45 8.58 18.69; Br85 11.67 10.37 18.54", "the surface after the step": "Si42 6.86 9.43 13.71; Si47 9.60 12.17 13.71; Si54 10.37 8.66 14.94; Si55 8.66 10.36 14.90; Br82 8.05 10.97 16.98"}}, {"sort": "scission of its Ti–Br bond", "equation": "TiBr₄ → TiBr₃* + Br*, opening one of the face's Si–Si bonds", "reacting_bonds": {"where_the_path's_search_began": "with the molecule's Ti brought to a SiH bonded to three Si, and its Br to a SiH bonded to three Si, across the bond between those", "bonds_to_form": ["Ti81–Si53", "Br83–Si50"], "bonds_to_break": ["Ti81–Br83", "Si53–Si50"]}, "outcome": "Three saddles were found on the path.", "values": [{"quantity": "barrier, from the bound molecule to the highest saddle", "eV": {"r²SCAN+rVV10": 1.36, "HSE06-D3(BJ)": 1.26, "optB88-vdW": 1.34, "rev-vdW-DF2": 1.3}, "agreement": "The slab's 4 methods with dispersion span 0.10 eV, or 7% of r²SCAN+rVV10's value."}, {"quantity": "energy of the highest saddle, from the reactants apart", "eV": {"r²SCAN+rVV10": 0.97, "HSE06-D3(BJ)": 0.6, "optB88-vdW": 0.82, "rev-vdW-DF2": 0.92}, "agreement": "The slab's 4 methods with dispersion agree on the sign, and span 0.37 eV, or 38% of r²SCAN+rVV10's value."}, {"quantity": "reaction energy with all the products on the surface, from the reactants apart", "eV": {"r²SCAN+rVV10": 0.47, "HSE06-D3(BJ)": -0.02, "optB88-vdW": 0.27, "rev-vdW-DF2": 0.46}, "agreement": "The slab's 4 methods with dispersion lie on both sides of zero, and span 0.49 eV, or 104% of r²SCAN+rVV10's value."}], "states": [{"state": "saddle 1", "is": "a saddle", "energy_eV": 0.98, "lengths_Å": {"Ti81–Si53": 2.76, "Br83–Si50": 3.66, "Ti81–Br83": 2.44, "Si53–Si50": 2.69}, "angles_deg": {"Br83–Ti81–Si53": 82, "Si50–Si53–Ti81": 110, "Ti81–Br83–Si50": 92, "Si53–Si50–Br83": 63}, "imaginary_wavenumber_per_cm": 656, "bonded_neighbours_Å": {"Si50": "H74 1.49, Si41 2.34, Si42 2.35, Si53 2.69", "Si53": "H77 1.54, Si44 2.33, Si45 2.38, Si50 2.69, Ti81 2.76", "Ti81": "Br82 2.35, Br85 2.35, Br83 2.44, Br84 2.44, Si53 2.76", "Br83": "Ti81 2.44"}, "loewdin_charges_e": {"Si50": 0.24, "Si53": 0.03, "Ti81": 0.96, "Br83": -0.3, "mean of all atoms": 0.04}, "gap_eV": {"r²SCAN+rVV10": 1.5, "HSE06-D3(BJ)": 1.98}, "dipole_e_Å": -0.47}, {"state": "the path's end", "is": "a minimum", "energy_eV": 0.47, "lengths_Å": {"Ti81–Si53": 2.59, "Br83–Si50": 2.24, "Ti81–Br83": 4.83, "Si53–Si50": 4.06}, "bonded_neighbours_Å": {"Si50": "H74 1.49, Br83 2.24, Si41 2.35, Si42 2.35", "Si53": "H77 1.50, Si45 2.36, Si44 2.36, Ti81 2.59", "Ti81": "Br85 2.31, Br84 2.32, Br82 2.32, Si53 2.59", "Br83": "Si50 2.24"}, "loewdin_charges_e": {"Si50": 0.41, "Si53": -0.09, "Ti81": 0.97, "Br83": -0.19, "mean of all atoms": 0.04}, "gap_eV": {"r²SCAN+rVV10": 1.09, "HSE06-D3(BJ)": 1.81}, "dipole_e_Å": -0.1}]}, {"sort": "exchange of its Br with the face's Si–H", "equation": "Si–H* + TiBr₄ → Si–TiBr₃* + HBr", "reacting_bonds": {"where_the_path's_search_began": "at a SiH bonded to three Si, with that group's own hydrogen", "bonds_to_form": ["H78–Br84", "Ti81–Si54"], "bonds_to_break": ["Si54–H78"], "bonds_free_to_break_or_stay": ["Ti81–Br84"]}, "outcome": "One saddle was found on the path.", "values": [{"quantity": "barrier, from the bound molecule to the highest saddle", "eV": {"r²SCAN+rVV10": 1.62, "HSE06-D3(BJ)": 1.45, "optB88-vdW": 1.63, "rev-vdW-DF2": 1.57}, "agreement": "The slab's 4 methods with dispersion span 0.18 eV, or 11% of r²SCAN+rVV10's value."}, {"quantity": "energy of the highest saddle, from the reactants apart", "eV": {"r²SCAN+rVV10": 1.23, "HSE06-D3(BJ)": 0.8, "optB88-vdW": 1.1, "rev-vdW-DF2": 1.2}, "agreement": "The slab's 4 methods with dispersion agree on the sign, and span 0.43 eV, or 35% of r²SCAN+rVV10's value."}, {"quantity": "reaction energy with all the products on the surface, from the reactants apart", "eV": {"r²SCAN+rVV10": 0.95, "HSE06-D3(BJ)": 0.47, "optB88-vdW": 0.78, "rev-vdW-DF2": 0.9}, "agreement": "The slab's 4 methods with dispersion agree on the sign, and span 0.48 eV, or 51% of r²SCAN+rVV10's value."}, {"quantity": "reaction energy with the by-product in the gas, from the reactants apart", "eV": {"r²SCAN+rVV10": 1.15, "HSE06-D3(BJ)": 0.74, "optB88-vdW": 1.03, "rev-vdW-DF2": 1.09}, "agreement": "The slab's 4 methods with dispersion agree on the sign, and span 0.41 eV, or 36% of r²SCAN+rVV10's value."}, {"quantity": "desorption energy of the by-product, which includes the surface's relaxation afterwards, with no barrier searched for", "eV": {"r²SCAN+rVV10": 0.2, "HSE06-D3(BJ)": 0.27, "optB88-vdW": 0.26, "rev-vdW-DF2": 0.2}, "agreement": "The slab's 4 methods with dispersion agree on the sign, and span 0.07 eV, or 35% of r²SCAN+rVV10's value."}], "states": [{"state": "the saddle", "is": "a saddle", "energy_eV": 1.23, "lengths_Å": {"H78–Br84": 1.51, "Ti81–Si54": 2.62, "Si54–H78": 2.18, "Ti81–Br84": 3.16}, "angles_deg": {"Si54–H78–Br84": 175, "Ti81–Br84–H78": 47, "H78–Si54–Ti81": 59, "Br84–Ti81–Si54": 79}, "imaginary_wavenumber_per_cm": 50, "bonded_neighbours_Å": {"Si54": "Si45 2.38, Si46 2.39, Si55 2.43, Ti81 2.62", "H78": "Br84 1.51", "Ti81": "Br83 2.33, Br82 2.34, Br85 2.35, Si54 2.62", "Br84": "H78 1.51"}, "loewdin_charges_e": {"Si54": -0.18, "H78": 0.12, "Ti81": 0.97, "Br84": -0.12, "mean of all atoms": 0.04}, "gap_eV": {"r²SCAN+rVV10": 0.9, "HSE06-D3(BJ)": 1.59}, "dipole_e_Å": -0.15}, {"state": "the path's end", "is": "a minimum", "energy_eV": 0.95, "lengths_Å": {"H78–Br84": 1.43, "Ti81–Si54": 2.53, "Si54–H78": 5.12, "Ti81–Br84": 4.96}, "bonded_neighbours_Å": {"Si54": "Si45 2.37, Si46 2.37, Si55 2.43, Ti81 2.53", "H78": "Br84 1.43", "Ti81": "Br85 2.32, Br83 2.33, Br82 2.35, Si54 2.53", "Br84": "H78 1.43"}, "loewdin_charges_e": {"Si54": -0.17, "H78": 0.19, "Ti81": 0.97, "Br84": -0.14, "mean of all atoms": 0.04}, "gap_eV": {"r²SCAN+rVV10": 1.07, "HSE06-D3(BJ)": 1.78}, "dipole_e_Å": -0.16}, {"state": "the surface after the step", "is": "a minimum", "lengths_Å": {"Ti81–Si54": 2.53}, "bonded_neighbours_Å": {"Si54": "Si45 2.37, Si46 2.37, Si55 2.42, Ti81 2.53", "Ti81": "Br85 2.32, Br82 2.33, Br83 2.33, Si54 2.53"}, "loewdin_charges_e": {"Si54": -0.17, "Ti81": 0.97, "mean of all atoms": 0.04}, "gap_eV": {"r²SCAN+rVV10": 1.14, "HSE06-D3(BJ)": 1.84}, "band_edges_from_the_vacuum_eV": {"r²SCAN+rVV10": {"highest_filled": -5.45, "lowest_empty": -4.31}, "HSE06-D3(BJ)": {"highest_filled": -5.71, "lowest_empty": -3.86}}, "dipole_e_Å": -0.1}]}], "rates": {"about": "Rates are by transition-state theory, from each named method's energies on r²SCAN+rVV10's structures, with a value for each temperature. The spread is the range of the methods' logarithms. rev-vdW-DF2 and optB88-vdW are close kin, so their agreement shows little. Gases are ideal, with their translation, rigid rotation, symmetry number and spin. Calculated vibrations are r²SCAN+rVV10's harmonic ones, of the whole molecule and of the surface's light atoms that it engages. A small imaginary one counts as real, and any under 50 cm⁻¹ is raised to that. Estimated vibrations come from a rule of ours, which turns a gas's rigid motions into soft vibrations and is fitted to calculated ones, so their prefactors are only typical ones. On 919 calculated states, most of them outside that fit, it misses the free energy's thermal part by 12% on average (about 13-fold in a rate at 280 °C), and by far more with bulky ligands, so it's shifted to match a like calculated state where there is one. Every site is taken to cover 0.2 nm², to match the calculated one, to ignore its neighbours and to trap each molecule that strikes it while it's empty. Desorption follows from that by detailed balance. “At once” marks a constant over kT/h, about 10¹³ s⁻¹, where this theory fails and no spread is given. A reaction's rate is how fast an unreacted site is converted for good, if that were its only reaction. A product can fall back until its by-product leaves, or until a further step uses it up, which is assumed to take a second. Only the time that a site spends unreacted is counted, so a rate can exceed that step's. The rate includes the wait for a molecule, so it can't exceed the collisions, and methods that all reach that limit may still differ on the barrier. Tunnelling, other conformers and a weakly bound molecule's free gliding are left out, so the spread isn't the whole error. These are single steps on an ideal face, and not rates of growth.", "celsius": [150, 250, 350, 450], "gas_pressure_Pa": 10, "log10_collisions_with_a_site_per_second": [4.1, 4.1, 4.0, 4.0], "the_whole_molecule": {"vibrations": "calculated", "entropy_of_adsorption_J_per_mol_K_at_250_C_and_1_bar": -168, "desorption": {"log10_rate_constant_per_second": {"r²SCAN+rVV10": ["at once", "at once", "at once", "at once"], "rev-vdW-DF2": ["at once", "at once", "at once", "at once"], "optB88-vdW": [11.7, 12.7, "at once", "at once"], "HSE06-D3(BJ)": [10.2, 11.4, 12.3, 12.8]}}, "log10_share_of_sites_taken_if_it_did_not_react": {"r²SCAN+rVV10": [-9.3, -9.9, -10.4, -10.7], "rev-vdW-DF2": [-9.3, -10.0, -10.4, -10.7], "optB88-vdW": [-7.6, -8.6, -9.2, -9.7], "HSE06-D3(BJ)": [-6.1, -7.4, -8.2, -8.8], "spread": [3.2, 2.6, 2.2, 1.9]}}, "reactions": [{"equation": "Si–H* + TiBr₄ → Si–Br* + TiHBr₃", "vibrations": "calculated", "over_its_transition_state_from_the_bound_molecule": {"log10_prefactor_per_second_at_250_C": 12.1, "arrhenius_activation_energy_eV_at_250_C": {"r²SCAN+rVV10": 1.02, "rev-vdW-DF2": 1.0, "optB88-vdW": 1.04, "HSE06-D3(BJ)": 0.91}, "log10_rate_constant_per_second": {"r²SCAN+rVV10": [-0.1, 2.2, 3.8, 4.9], "rev-vdW-DF2": [0.2, 2.5, 4.0, 5.1], "optB88-vdW": [-0.3, 2.1, 3.7, 4.9], "HSE06-D3(BJ)": [1.3, 3.3, 4.7, 5.8], "spread": [1.6, 1.2, 1.0, 0.9]}}, "log10_reverse_rate_constant_per_second": {"r²SCAN+rVV10": [10.8, 11.1, 11.2, 11.4], "rev-vdW-DF2": [11.1, 11.3, 11.4, 11.5], "optB88-vdW": [10.8, 11.1, 11.2, 11.4], "HSE06-D3(BJ)": [10.7, 11.0, 11.1, 11.3], "spread": [0.4, 0.3, 0.3, 0.2]}, "desorption_of_its_by_product": {"log10_rate_constant_per_second": {"r²SCAN+rVV10": ["at once", "at once", "at once", "at once"], "rev-vdW-DF2": ["at once", "at once", "at once", "at once"], "optB88-vdW": [12.9, "at once", "at once", "at once"], "HSE06-D3(BJ)": [11.3, 12.6, "at once", "at once"]}}, "log10_chance_that_a_colliding_molecule_reacts_before_it_leaves": {"r²SCAN+rVV10": [-13.5, -11.8, -10.6, -9.7], "rev-vdW-DF2": [-13.3, -11.6, -10.5, -9.6], "optB88-vdW": [-12.0, -10.6, -9.6, -8.9], "HSE06-D3(BJ)": [-9.0, -8.1, -7.5, -7.1], "spread": [4.5, 3.7, 3.1, 2.6]}, "log10_rate_per_site_per_second_if_it_were_the_only_reaction": {"r²SCAN+rVV10": [-9.4, -7.7, -6.6, -5.7], "rev-vdW-DF2": [-9.1, -7.5, -6.4, -5.6], "optB88-vdW": [-7.8, -6.5, -5.5, -4.8], "HSE06-D3(BJ)": [-4.9, -4.0, -3.5, -3.0], "spread": [4.5, 3.7, 3.1, 2.7]}}, {"equation": "TiBr₄ → TiBr₃* + Br*, opening one of the face's Si–Si bonds", "note": "By r²SCAN+rVV10 at 150 °C its product mostly falls back, so its rate rests on the assumed further step, and would be higher if that is quicker.", "vibrations": "calculated and estimated", "over_its_transition_state_from_the_bound_molecule": {"log10_prefactor_per_second_at_250_C": 12.1, "log10_rate_constant_per_second": {"r²SCAN+rVV10": [-4.4, -1.2, 0.9, 2.5], "rev-vdW-DF2": [-3.6, -0.6, 1.4, 2.9], "optB88-vdW": [-4.2, -1.1, 1.0, 2.6], "HSE06-D3(BJ)": [-3.1, -0.2, 1.7, 3.2], "spread": [1.3, 1.0, 0.8, 0.7]}}, "log10_rate_per_site_per_second_if_it_were_the_only_reaction": {"r²SCAN+rVV10": [-20.2, -19.0, -18.1, -17.5], "rev-vdW-DF2": [-20.0, -18.8, -18.0, -17.4], "optB88-vdW": [-17.8, -17.0, -16.5, -16.1], "HSE06-D3(BJ)": [-14.3, -14.2, -14.1, -14.1], "spread": [5.9, 4.8, 4.0, 3.4]}}, {"equation": "Si–H* + TiBr₄ → Si–TiBr₃* + HBr", "vibrations": "calculated and estimated", "over_its_transition_state_from_the_bound_molecule": {"log10_prefactor_per_second_at_250_C": 12.1, "log10_rate_constant_per_second": {"r²SCAN+rVV10": [-6.8, -3.2, -0.7, 1.1], "rev-vdW-DF2": [-6.3, -2.8, -0.4, 1.4], "optB88-vdW": [-6.9, -3.3, -0.8, 1.0], "HSE06-D3(BJ)": [-4.9, -1.6, 0.6, 2.2], "spread": [2.0, 1.7, 1.4, 1.2]}}, "log10_rate_per_site_per_second_if_it_were_the_only_reaction": {"r²SCAN+rVV10": [-16.0, -13.1, -11.1, -9.6], "rev-vdW-DF2": [-15.6, -12.8, -10.8, -9.4], "optB88-vdW": [-14.5, -11.8, -10.0, -8.7], "HSE06-D3(BJ)": [-10.9, -9.0, -7.6, -6.6], "spread": [5.1, 4.1, 3.5, 3.0]}}]}, "run_times": ["placing of the adsorbate's starts, by geometry alone: 4 s on 4 vCPUs (AMD EPYC).", "relaxations with a learned potential, and not DFT, 2 runs (85 atoms): 1 to 20 s each on one shared H100.", "anneals by molecular dynamics, and relaxations with a learned potential, and not DFT, 4 runs (80 to 85 atoms): 34 to 48 s each on one shared H100.", "search for poses with the learned potential PET-MAD-S 1.6.0 and D3 (85 atoms): 673 s on 16 vCPUs (AMD EPYC).", "r²SCAN+rVV10 relaxation, with the learned potential PET-MAD choosing the steps, 14 runs (80 to 85 atoms): 30 to 297 s each on 16 vCPUs (AMD EPYC, Intel Xeon).", "r²SCAN+rVV10 single point, with a search for lower electronic states, 22 runs (80 to 85 atoms): 46 to 639 s each on 16 vCPUs (AMD EPYC, Intel Xeon).", "r²SCAN+rVV10 relaxation of a molecule in the DFT code, with the learned potential PET-MAD choosing the steps, 3 runs (2 to 5 atoms): 18 to 43 s each on 8 vCPUs (AMD EPYC, Intel Xeon).", "r²SCAN+rVV10 single point of a molecule in the DFT code, with a search for lower electronic states, 3 runs (2 to 5 atoms): 17 to 52 s each on 8 vCPUs (AMD EPYC).", "search for the step's paths with the learned potential PET-MAD and D3(BJ), 3 runs (85 atoms): 533 to 4,671 s each on 16 vCPUs (AMD EPYC).", "first guesses at the step's saddles with the learned potential PET-MAD and D3(BJ), 3 runs (85 atoms): 186 to 432 s each on 16 vCPUs (AMD EPYC, Intel Xeon).", "searches for saddles and their ends with a learned potential, and not DFT, 9 runs (85 atoms): 9 to 226 s each on one shared H100.", "turning groups about their bonds, with no energies, 3 runs: 1 to 2 s each on 4 vCPUs (AMD EPYC, Intel Xeon).", "checks of the proposed structures with the learned potential PET-MAD and D3(BJ), 3 runs (85 atoms): 67 to 100 s each on 8 vCPUs (AMD EPYC).", "r²SCAN+rVV10 search for saddles and their ends in the DFT code, with the learned potential PET-MAD choosing the steps, 3 runs (85 atoms): 391 to 799 s each on 32 vCPUs (AMD EPYC).", "rev-vdW-DF2 single point of a molecule in the DFT code, with a search for lower electronic states, 3 runs (2 to 5 atoms): 14 to 29 s each on 8 vCPUs (AMD EPYC).", "optB88-vdW single point of a molecule in the DFT code, with a search for lower electronic states, 3 runs (2 to 5 atoms): 13 to 28 s each on 8 vCPUs (AMD EPYC).", "HSE06-D3(BJ) single point of a molecule in the DFT code, with a search for lower electronic states (5 atoms): 12 s on 16 vCPUs (AMD EPYC).", "HSE06-D3(BJ) single point of a molecule in the DFT code, with a search for lower electronic states, 2 runs (2 to 5 atoms): 14 to 34 s each on 8 vCPUs (AMD EPYC).", "rev-vdW-DF2 single point, with a search for lower electronic states, 2 runs (80 to 85 atoms): 31 to 103 s each on 16 vCPUs (AMD EPYC, Intel Xeon).", "optB88-vdW single point, with a search for lower electronic states, 2 runs (80 to 85 atoms): 44 to 66 s each on 16 vCPUs (AMD EPYC).", "HSE06-D3(BJ) single point, with a search for lower electronic states (80 atoms): 17 s on one H200.", "rev-vdW-DF2 single points on 4 structures in the DFT code, with a search for lower electronic states, 2 runs (85 atoms): 218 to 392 s each on 16 vCPUs (AMD EPYC).", "optB88-vdW single points on 4 structures in the DFT code, with a search for lower electronic states, 2 runs (85 atoms): 177 to 213 s each on 16 vCPUs (AMD EPYC).", "HSE06-D3(BJ) single points on 4 structures in the DFT code, with a search for lower electronic states, 2 runs (85 atoms): 954 to 1,383 s each on 16 vCPUs (AMD EPYC).", "rev-vdW-DF2 single points on 5 structures in the DFT code, with a search for lower electronic states (85 atoms): 469 s on 16 vCPUs (AMD EPYC).", "optB88-vdW single points on 5 structures in the DFT code, with a search for lower electronic states (85 atoms): 890 s on 16 vCPUs (Intel Xeon).", "HSE06-D3(BJ) single points on 5 structures in the DFT code, with a search for lower electronic states (85 atoms): 1,819 s on 16 vCPUs (AMD EPYC).", "r²SCAN+rVV10 force constants by finite differences in the DFT code, 5 runs (80 to 85 atoms): 96 to 1,028 s each on 16 vCPUs (AMD EPYC, Intel Xeon).", "r²SCAN+rVV10 force constants by finite differences in the DFT code, 2 runs (5 atoms): 84 to 302 s each on 8 vCPUs (AMD EPYC, Intel Xeon).", "HSE06-D3(BJ) single point, with a search for lower electronic states (85 atoms): 833 s on 16 vCPUs (Intel Xeon).", "single points of a molecule or a capped cluster in HSE06-D3(BJ), ωB97M-V, r²SCAN+rVV10, in a triple-zeta basis, in the DFT code, 7 runs (5 to 19 atoms): 7 to 128 s each on 8 vCPUs (AMD EPYC, Intel Xeon)."]}